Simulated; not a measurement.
{"formula": "AgGaS2", "space_group": "I-42d", "property": "self-trapping of a carrier as a small polaron", "of": {"carrier": "electron"}, "method": {"name": "r²SCAN supercell at one k-point, searched from several distortions in PBEsol, with the carrier's self-interaction avoided by taking its energy from an orbital of the distorted, neutral cell and its forces from a run with a twentieth of it, and corrected for the cell's size", "program": "VASP 6.6.1, with our DFT code for the permittivities, and pydefect 0.10.1 for the correction", "known_error": "In 34 cases in oxides and halides, of which only three were free holes, it agreed with measurement on whether a carrier traps itself."}, "notes": ["A starting distortion around a single atom was calculated for Ga and Ag, and for no other element.", "The remaining notes are on the crystal's structure and ground state.", "r²SCAN puts Cu's and Ag's filled d levels too high, so such a compound's gap is typically 0.6 to 1.1 eV too narrow, and can close."], "values": {"trapping_energy_eV": 0.0}, "structure": {"cell": {"a": 5.756, "c": 10.392}, "sites": [["Ag", "4a", 0, 0, 0], ["Ga", "4b", 0, 0, 0.5], ["S", "8d", 0.2893, 0.25, 0.125]], "relaxed_in": "r²SCAN", "starting_structure": "a calculated one from the Materials Project"}, "ground_state": {"method": "r²SCAN", "program": "our DFT code", "energy_above_hull_meV_per_atom": 0, "magnetic_order": "none"}, "notes_on_the_results": {"notes": ["The supercell has 48 atoms, and its images lie 10.5 Å apart. In that cell, at one mean-value k-point, away from Γ, VASP relaxed three starting distortions with PBEsol, in which none bound the electron, and then the likeliest of them with r²SCAN. In r²SCAN, at that k-point, the undistorted cell's lowest empty orbital is 51% on S, 33% on Ga and 17% on Ag, counting only what lies within spheres about the atoms, which would miss much of it if it is s-like.", "No self-trapped electron was found. Held on a single Ga (one with 4 S neighbours), it costs 1.01 eV more than a free electron at the conduction-band bottom, and is on the verge of spreading out. So the trapping energy is given as 0. A large polaron, wider than the cell, isn't ruled out.", "The remaining notes are on the crystal's structure and ground state.", "The crystal's relaxation began in space group Cc with 8 atoms in the primitive cell, and ended within 0.03 Å of the higher symmetry of space group I-42d."]}, "run_times": {"this_property": ["Our DFT code, r²SCAN single point, 2 runs (8 atoms): 5 s (60 k-points) and 11 s (245 k-points) on 4 vCPUs (AMD EPYC).", "Our DFT code, r²SCAN DFPT Γ-point phonons, permittivity and Born charges with their ground state (8 atoms, 100 k-points, further k-points of its own for the field's response): 51 s on 16 vCPUs (AMD EPYC).", "pydefect, finite-size charge corrections: 3 s on 4 vCPUs (AMD EPYC)."]}}